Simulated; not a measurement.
{"reaction": "Se(NiPr2)2 → Se(NiPr2) + NiPr2", "what": "Loss of NiPr2 from bis(diisopropylamido)selenium as a radical, in the gas", "ligands": {"NiPr2": "diisopropylamido"}, "about": "Each species is calculated as one uncharged molecule in vacuum, in its lowest form found, whatever its form in a real solid, liquid or vapour. Molecules are chosen to fill series, and some have never been made.", "series": ["Loss of NiPr2 from M(NiPr2)2 as a radical, in the gas", "Loss of X from SeX2 as a radical, in the gas", "Loss of NiPr2 from Se(NiPr2)Z as a radical, in the gas"], "method": {"program": "The DFT code, in Gaussian basis sets, with all electrons and scalar relativity (X2C).", "structures": "Shapes, conformers and spins were searched with the learned potential OrbMol-v2. The lowest few of each spin were then relaxed in PBE0-D3(BJ), which also gave the harmonic vibrations. That used x2c-TZVPPall on C and H, and the energies' basis on other atoms.", "energies": "Single points on those structures, each with a search for lower electronic states, in x2c-TZVPPall (quadruple zeta from K on) with added diffuse functions, and with no counterpoise correction. Open shells are unrestricted, and so is a singlet where that lowers it. Each species has the spin that is lowest in ωB97M-V, which is the main method. ωB97M(2) is a double hybrid.", "CCSD(T)": "On restricted Hartree–Fock orbitals, in x2c-TZVPPall, plus MP2's change on going to x2c-QZVPPall with added diffuse functions. Hf to Hg instead have cc-pwCVTZ-PP and cc-pwCVQZ-PP, with core potentials. The valence is correlated, with any shells just under it, and the rest is frozen. It isn't extrapolated to a complete basis.", "thermal_terms": "An ideal gas at 1 bar, of rigid rotors with PBE0-D3(BJ)'s unscaled harmonic vibrations. The entropy of modes under about 100 cm⁻¹ is damped by Grimme's formula. Only one conformer counts, so entropies and free energies of floppy molecules are rough. All the methods share these terms, and the spin–orbit shift.", "charges_and_bond_orders": "Intrinsic charges and spin populations come from the DFT code's own form of intrinsic atomic orbitals, and bond orders are Wiberg–Mayer indices in similar orbitals.", "spin_orbit_coupling": "Only degenerate radicals' first-order lowering is counted, from their PBE0 orbitals, or for a free atom from the DFT code's built-in PBE atom."}, "check_against_measurements": "This reaction counts as unchecked, as the check had too few cases like it. On 36 measured main-group bond enthalpies (nearly all to H, halogens or alkyls, and none of them to Ga or In), ωB97M-V is off by a mean of 10 kJ/mol (3.1%), and passes the marks that were set beforehand.", "check_of_the_search": "Of 139 random reactions that were searched again, with 2.5 times the effort and other random starts, 0 of 263 species and 2 of 32 saddles came out over 4 kJ/mol lower. The largest fall in a barrier was 41 kJ/mol (13%). The reaction enthalpies moved by a mean of 0.1 kJ/mol (0.04%). That leaves out 1 whose repeat hadn't ended.", "products_less_reactants": {"enthalpy_at_298_K_kJ_per_mol": {"ωB97M-V": 156.8, "PBE0-D3(BJ)": 146.5, "r²SCAN-D4": 127.4, "ωB97M(2)": 162.1, "CCSD(T)": 158.2}, "agreement": "The 5 values agree on its sign. They span 35 kJ/mol, or 22% of ωB97M-V's.", "its_parts_kJ_per_mol": {"ωB97M-V electronic energy": 165.5, "spin–orbit shift": 0.0, "PBE0-D3(BJ) zero-point energy": -9.4, "heating to 298 K": 0.6}, "PBE0-D3(BJ)_entropy_at_298_K_J_per_mol_K": 210, "ωB97M-V_Gibbs_energy_at_1_bar_kJ_per_mol": {"298 K": 94, "500 K": 50, "700 K": 7}, "D3(BJ)_dispersion's_part_of_PBE0's_value_kJ_per_mol": 31.4}, "the_broken_bond_in_PBE0-D3(BJ)": {"ligand": "NiPr2", "distances_Å": {"Se–N": 1.834}, "bond_order": 0.9, "relaxed_force_constant_N_per_m": 224, "ligand's_intrinsic_charge_e": -0.23, "ligand's_Bader_charge_e": -0.38, "electronic_energy_to_part_the_unrelaxed_fragments_kJ_per_mol": 180, "their_relaxation_afterwards_kJ_per_mol": {"the rest": -3, "the ligand": -22}}, "ceilings_on_the_rate": {"method": "A rough ceiling, as no path was searched: the equilibrium constant, times the rate at which the two products would rejoin if every collision of hard spheres 5 Å across did so, and at most kT/h. A barrier to rejoining, a change of spin or the need to line up makes the real rate lower, perhaps by powers of ten. It's the forward rate alone, in the high-pressure limit, so a small molecule at a reactor's pressure can be far slower, and a surface far faster. The rates aren't checked against measurements, and an error of 10 kJ/mol changes one 8-fold at 300 °C. The methods share their entropies, whose error can be tenfold too, and isn't in the spread.", "200 °C": {"log10_of_the_rate_per_s": {"ωB97M-V": 3.5, "PBE0-D3(BJ)": 4.6, "r²SCAN-D4": 6.7, "ωB97M(2)": 2.9, "CCSD(T)": 3.3}, "spread_across_methods_in_powers_of_ten": 3.8, "in_ωB97M-V": {"set_by": "the products' parting", "ΔH_kJ_per_mol": 155, "log10_of_the_prefactor_of_exp(−ΔH/RT)_per_s": 20.5}}, "300 °C": {"log10_of_the_rate_per_s": {"ωB97M-V": 6.5, "PBE0-D3(BJ)": 7.4, "r²SCAN-D4": 9.1, "ωB97M(2)": 6.0, "CCSD(T)": 6.3}, "spread_across_methods_in_powers_of_ten": 3.2, "in_ωB97M-V": {"set_by": "the products' parting", "ΔH_kJ_per_mol": 153, "log10_of_the_prefactor_of_exp(−ΔH/RT)_per_s": 20.4}}, "400 °C": {"log10_of_the_rate_per_s": {"ωB97M-V": 8.6, "PBE0-D3(BJ)": 9.4, "r²SCAN-D4": 10.9, "ωB97M(2)": 8.2, "CCSD(T)": 8.5}, "spread_across_methods_in_powers_of_ten": 2.7, "in_ωB97M-V": {"set_by": "the products' parting", "ΔH_kJ_per_mol": 152, "log10_of_the_prefactor_of_exp(−ΔH/RT)_per_s": 20.4}}}, "species": [{"species": "Se(NiPr2)2", "name": "bis(diisopropylamido)selenium", "formula": "C12H28N2Se", "spin": "singlet", "starts_relaxed": {"by the learned potential": 52, "by DFT, until clearly higher": 2}, "in_PBE0-D3(BJ)": {"bonds_to_the_centre": [{"ligand": "NiPr2", "count": 1, "distances_Å": {"Se–N": 1.808}, "bond_order": 0.96, "relaxed_force_constant_N_per_m": 322, "ligand's_intrinsic_charge_e": -0.2}, {"ligand": "NiPr2", "count": 1, "distances_Å": {"Se–N": 1.834}, "bond_order": 0.9, "relaxed_force_constant_N_per_m": 224, "ligand's_intrinsic_charge_e": -0.23}], "angles_degrees": {"N–Se–N": [109]}, "centre's_charge_e": {"intrinsic": 0.43, "Bader": 0.76}, "dipole_moment_D": 0.93, "highest_filled_level_eV": -6.05, "orbital_gap_eV": 5.82, "zero_point_energy_kJ_per_mol": 1024.4, "entropy_at_298_K_J_per_mol_K": 606, "strongest_harmonic_infrared_bands_[cm⁻¹,km/mol]": [[1232, 156], [3044, 80], [3051, 131], [3124, 252], [3135, 104]], "atoms_Å": "Se 0.000 0.000 0.000; C -2.347 -0.665 -3.012; C -2.309 0.019 -1.650; C -3.717 0.314 -1.146; N -1.497 -0.734 -0.699; C -2.006 -2.020 -0.232; C -2.558 -1.977 1.187; C -0.977 -3.129 -0.383; H -1.336 -0.814 -3.393; H -2.903 -0.058 -3.731; H -2.838 -1.639 -2.958; H -1.790 0.971 -1.779; H -3.687 0.821 -0.182; H -4.301 -0.603 -1.033; H -4.246 0.952 -1.856; H -2.840 -2.259 -0.900; H -1.752 -1.814 1.903; H -3.043 -2.923 1.438; H -3.283 -1.172 1.305; H -0.108 -2.931 0.248; H -1.401 -4.090 -0.084; H -0.638 -3.202 -1.417; C -1.816 2.843 0.798; C -0.542 2.377 1.481; C 0.678 3.057 0.870; N -0.456 0.917 1.522; C -0.138 0.300 2.808; C -1.268 0.489 3.812; C 1.198 0.748 3.393; H -1.814 2.548 -0.253; H -2.693 2.405 1.276; H -1.902 3.931 0.839; H -0.602 2.694 2.527; H 0.592 4.143 0.953; H 0.765 2.805 -0.189; H 1.596 2.747 1.370; H -0.055 -0.769 2.600; H -1.388 1.538 4.093; H -2.213 0.139 3.395; H -1.061 -0.070 4.727; H 1.410 0.208 4.319; H 1.195 1.814 3.628; H 2.011 0.554 2.691"}}, {"species": "Se(NiPr2)", "name": "(diisopropylamido)selenium", "formula": "C6H14NSe", "spin": "doublet", "⟨S²⟩_in_ωB97M-V": 0.755, "starts_relaxed": {"by the learned potential": 32, "by DFT, until clearly higher": 2}, "in_PBE0-D3(BJ)": {"bonds_to_the_centre": [{"ligand": "NiPr2", "count": 1, "distances_Å": {"Se–N": 1.784}, "bond_order": 1.31, "relaxed_force_constant_N_per_m": 432, "ligand's_intrinsic_charge_e": 0.04}], "centre's_charge_e": {"intrinsic": -0.04, "Bader": 0.19}, "centre's_intrinsic_spin_population": 0.6, "dipole_moment_D": 2.88, "highest_filled_level_eV": -5.65, "orbital_gap_eV": 3.21, "zero_point_energy_kJ_per_mol": 512.4, "entropy_at_298_K_J_per_mol_K": 426, "strongest_harmonic_infrared_bands_[cm⁻¹,km/mol]": [[1221, 44], [1391, 29], [3051, 64], [3134, 102], [3139, 38]], "atoms_Å": "Se 0.000 0.000 0.000; C 0.843 -2.617 -1.861; C 1.572 -2.290 -0.568; C 1.032 -3.097 0.602; N 1.540 -0.854 -0.286; C 2.806 -0.125 -0.230; C 3.692 -0.630 0.901; C 3.523 -0.146 -1.573; H -0.212 -2.357 -1.770; H 1.263 -2.060 -2.699; H 0.922 -3.684 -2.078; H 2.627 -2.543 -0.698; H 1.586 -2.881 1.516; H 1.109 -4.165 0.391; H -0.018 -2.850 0.771; H 2.525 0.905 -0.009; H 4.007 -1.664 0.740; H 4.592 -0.018 0.968; H 3.166 -0.574 1.855; H 2.877 0.248 -2.358; H 4.421 0.471 -1.522; H 3.833 -1.155 -1.853"}}, {"species": "NiPr2", "name": "diisopropylaminyl radical", "formula": "C6H14N", "smiles": "CC(C)[N]C(C)C", "spin": "doublet", "⟨S²⟩_in_ωB97M-V": 0.754}], "run_times": ["search over shapes, conformers and spins, with the learned potential OrbMol-v2, 3 runs (21 to 43 atoms): 61 to 569 s each on 4 vCPUs (AMD EPYC).", "PBE0-D3(BJ) relaxations and vibrations, in the DFT code (43 atoms): 446 s on 16 vCPUs (AMD EPYC).", "single points in four functionals, with PBE0's charges and bond orders, in the DFT code (43 atoms): 329 s on 16 vCPUs (AMD EPYC).", "PBE0-D3(BJ) relaxations and vibrations, in the DFT code, 2 runs (21 to 22 atoms): 71 to 354 s each on 8 vCPUs (AMD EPYC).", "single points in four functionals, with PBE0's charges and bond orders, in the DFT code, 2 runs (21 to 22 atoms): 65 to 213 s each on 8 vCPUs (AMD EPYC).", "CCSD(T) in a triple-zeta basis, and MP2 in a quadruple-zeta one, in the DFT code, 2 runs (22 to 43 atoms): 63 to 142 s each on one H200.", "CCSD(T) in a triple-zeta basis, and MP2 in a quadruple-zeta one, in the DFT code, in which at least one calculation stopped for want of memory (21 atoms): 104 s on 16 vCPUs (AMD EPYC).", "CCSD(T) in a triple-zeta basis, and MP2 in a quadruple-zeta one, in the DFT code (21 atoms): 586 s on 32 vCPUs (AMD EPYC).", "PBE0-D3(BJ) single points of the two unrelaxed fragments, in the DFT code (22 atoms): 13 s on 16 vCPUs (AMD EPYC)."]}